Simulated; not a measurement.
{"formula": "IBr4", "space_group": "P1", "property": "relaxed structure and formation energy", "method": {"name": "r²SCAN+rVV10", "program": "dft", "known_error": "On crystals of molecules or chains in our tests, it missed measured formation enthalpies by 0.07 eV per atom and volumes by 3% on average. Its competing phases and elements may have used any of our builds. Put on one zero, their energies agreed within 0.13 meV per atom in nine of ten, but about one magnetic run in fifty ended in another state."}, "notes": ["The values with spin–orbit coupling rest on a further run, with no atom moved. All the others leave it out.", "The hull is built from a list of measured and predicted phases of these elements, in the same method. Most of those were relaxed by a learned potential and then loosely by DFT, which in a few left the potential's cell as it was.", "The cohesive energy is relative to free atoms, and not to free molecules.", "A label such as I1 counts that element's sites, in the structure's order.", "Our list of phases has no other structure of this formula, so none was compared.", "With spin–orbit coupling a gap in r²SCAN+rVV10 is usually too narrow, so it needn't be nearer the real one than the gap without."], "caution": "Some of these results are doubtful; see the notes after them.", "values": {"formation_energy_eV_per_atom": -0.01, "energy_above_hull_meV_per_atom": 24, "cohesive_energy_eV_per_atom": 1.49, "band_gap_eV": 1.77, "gap_is_direct": false, "least_direct_gap_eV": 1.85, "density_g_per_cm3": 4.18, "volume_Å3_per_atom": 35.48, "magnetic_order": "none", "formation_energy_with_spin_orbit_eV_per_atom": -0.012, "band_gap_with_spin_orbit_eV": 1.64, "least_direct_gap_with_spin_orbit_eV": 1.73, "dimensions_of_bonding": 0, "is_polar": true, "nearest_neighbours_Å": {"Br–Br": 2.39, "I–Br": 2.52}, "neighbours": {"I1": "2 Br at 2.52 and 2.69 Å (92° apart)", "I2": "3 Br (1 at 2.59, 1 at 2.66 and 1 at 2.80 Å)", "Br1": "1 I at 2.59 Å", "Br2, Br4 and Br8": "1 Br at 2.61 to 2.65 Å and 1 I at 2.66 to 2.80 Å (Br–Br–I 90 to 177°)", "Br3": "1 I at 2.52 Å and 1 Br at 3.12 Å (I–Br–Br 175°)", "Br5": "3 Br (1 at 2.65, 1 at 2.86 and 1 at 3.12 Å)", "Br6": "2 Br at 2.39 and 2.86 Å (174° apart)", "Br7": "1 Br at 2.39 Å"}, "lowest_mixture_of_other_formulas": [{"formula": "IBr3", "space_group": "P-1", "share_of_atoms": 0.8, "formation_energy_eV_per_atom": -0.043, "structure_is_by_analogy": true}, {"formula": "Br2", "share_of_atoms": 0.2}], "energy_above_that_mixture_meV_per_atom": 24}, "structure": {"cell": {"a": 5.517, "b": 7.163, "c": 9.387, "alpha": 98.25, "beta": 101.26, "gamma": 97.86}, "sites": [["I", "1a", 0, 0, 0], ["I", "1a", 0.274, 0.503, 0.4969], ["Br", "1a", 0.009, 0.1628, 0.4283], ["Br", "1a", 0.2584, 0.9349, 0.7876], ["Br", "1a", 0.2385, 0.3366, 0.0898], ["Br", "1a", 0.5339, 0.8787, 0.5934], ["Br", "1a", 0.5321, 0.7555, 0.1695], ["Br", "1a", 0.686, 0.5722, 0.9193], ["Br", "1a", 0.8042, 0.3889, 0.7187], ["Br", "1a", 0.9048, 0.6415, 0.3406]], "relaxed_in": "r²SCAN+rVV10", "before_relaxation": {"source": "a calculated one from the Alexandria database", "space_group": "P1", "cell": {"a": 6.195, "b": 7.84, "c": 10.508, "alpha": 100.08, "beta": 102.33, "gamma": 103.86}, "sites": [["I", "1a", 0, 0, 0], ["I", "1a", 0.2137, 0.5051, 0.4962], ["Br", "1a", 0.0258, 0.1605, 0.3979], ["Br", "1a", 0.2099, 0.927, 0.8038], ["Br", "1a", 0.2464, 0.3314, 0.0844], ["Br", "1a", 0.4346, 0.8776, 0.6235], ["Br", "1a", 0.5791, 0.7042, 0.1572], ["Br", "1a", 0.6508, 0.5839, 0.9163], ["Br", "1a", 0.6797, 0.4503, 0.6934], ["Br", "1a", 0.9023, 0.603, 0.333]]}}, "notes_on_the_results": {"notes": ["DFT reaches this structure both by itself and after a learned potential has taken the relaxation's first steps. No distortion of lower symmetry was looked for, except any that an order of spins or orbitals brings, so the crystal may be unstable against one.", "The crystal's relaxation moved far from the starting structure.", "The strongest bonds, judged by their lengths, form separate I₂Br₈ groups, and the shortest contact between those is Br–Br at 3.12 Å.", "The formation energy is relative to solid I₂ and solid Br₂.", "No moments survive from a start with parallel spins.", "The band gap is indirect, from the zone-boundary point k = (−0.5, 0.5, 0.5) to a point near k = (0.19, 0.46, −0.16). The least direct gap lies at a point near k = (0.31, 0.08, −0.36). Here k is in the reciprocal axes of the conventional cell.", "In our tests on crystals of molecules, so narrow a gap in r²SCAN+rVV10 was typically 25 to 40% narrower than HSE06's, which may itself be too narrow."]}, "run_times": {"relaxation_and_ground_state": ["The learned potential PET-MAD, first guess at the structure, which DFT may not use (10 atoms): 14 s on 4 vCPUs (AMD EPYC).", "r²SCAN+rVV10 single point, 2 runs (10 atoms): 12 s (18 k-points) and 31 s (24 k-points, spin-polarised) on 4 vCPUs (Intel Xeon).", "r²SCAN+rVV10 single point (10 atoms, 24 k-points, spin-polarised): 14 s on 16 vCPUs (Intel Xeon).", "r²SCAN+rVV10 relaxation, 4 runs (10 atoms): from 18 s (18 k-points, 5 steps) to 35 s (18 k-points, 12 steps) on 16 vCPUs (Intel Xeon), summing to 1.7 min.", "r²SCAN+rVV10 single point with band energies, 3 runs (10 atoms, 30 k-points): from 9 s (bands at 132 k-points) to 16 s (bands at 107 k-points) on 16 vCPUs, summing to 36 s.", "r²SCAN+rVV10 single point with band energies, 2 runs (10 atoms, 30 k-points, bands at 15 k-points): 21 to 30 s each on 4 vCPUs (Intel Xeon).", "r²SCAN+rVV10+SOC single point with band energies, 2 runs (10 atoms, 18 k-points): 18 s (bands at 16 k-points) and 19 s (with a search for the band edges over many further k-points) on 16 vCPUs (Intel Xeon).", "Together these used 57 vCPU-minutes."]}}